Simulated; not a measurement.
{"formula": "Hf2(CN2)N2", "space_group": "P-3m1", "property": "point defect", "of": {"defect": "interstitial N"}, "method": {"name": "r²SCAN supercell at one k-point, searched from several starting structures in PBEsol, relaxed in VASP, given its energies by single points in our DFT code, corrected for its size, and set against HSE06's band edges", "program": "VASP 6.6.1 for the supercells' structures, with our DFT code for their energies, our DFT code for the band edges and the permittivity, and pydefect 0.10.1 for the correction", "known_error": "This sort of defect wasn't checked systematically, but donors' levels deeper than 0.1 eV were 0.4 eV from measured ones on average, and anion vacancies' 0.6 eV; formation energies were 0.5 eV off for Schottky and Frenkel pairs, nearly all in halides, and a like calculation of neutral oxygen vacancies was 0.8 eV off. All those tests but the oxygen vacancies' had VASP's energies for the supercells, and not our DFT code's. The cells weren't relaxed again in our DFT code, which would usually change the energies only slightly. A capture's relaxation and emission peak are more sensitive to that."}, "notes": ["Charges from +3 to −3 were calculated, in a supercell of 63 atoms whose images lie 10.1 Å apart. There, at one mean-value k-point, away from Γ, VASP relaxed 23 defect structures with PBEsol, and then, with r²SCAN, the best at each charge that the defect held. A relaxation stops, often at its first step in the second functional, once it is predicted to gain under 4 meV more in the first or 8 meV in the second, and that gain is counted. One that runs out of steps may have up to 50 meV left. The size correction (after Kumagai and Oba) uses a static permittivity of 16.9 to 18.3 by axis.", "The remaining notes are on the crystal's structure and ground state.", "The gap in r²SCAN is typically 20 to 30% too narrow, by our tests."], "caution": "Some of these results are doubtful; see the notes after them.", "values": {"host_band_gap_eV": 3.54, "stable_charges": [3, 2, 1, -1, -2, -3], "further_charges_may_be_stable": true, "transition_levels": [{"charges": "+3/+2", "above_valence_band_eV": 0.79, "below_conduction_band_eV": 2.76}, {"charges": "+2/+1", "above_valence_band_eV": 0.82, "below_conduction_band_eV": 2.73}, {"charges": "+1/-1", "above_valence_band_eV": 1.05, "below_conduction_band_eV": 2.49}, {"charges": "-1/-2", "above_valence_band_eV": 2.08, "below_conduction_band_eV": 1.46}, {"charges": "-2/-3", "above_valence_band_eV": 2.5, "below_conduction_band_eV": 1.04}], "formation_energy_with_fermi_level_at_valence_band_top_eV": {"+3": 1.18, "+2": 1.96, "+1": 2.78, "0": 3.89, "-1": 4.88, "-2": 6.96, "-3": 9.46}, "formation_energy_with_fermi_level_in_mid_gap_eV": 3.11, "growth_for_these_energies": {"chemical_potentials_from_elements_at_0_K_eV": {"N": -0.23}, "in_equilibrium_with": ["elemental C", "solid Hf₃N₄ from the Materials Project"]}, "unpaired_electrons": {"+3": 0, "+2": 1, "+1": 0, "-1": 0, "-2": 1, "-3": 0}, "capture_of_a_carrier": {"charge_before": -2, "captures": "hole", "zero_phonon_line_eV": 2.08, "relaxation_energy_eV": null, "mean_phonon_energy_meV": null, "huang_rhys_factor": null, "classical_barrier_to_nonradiative_capture_eV": null, "emission_peak_if_radiative_eV": null, "emission_width_at_300_K_eV": null}}, "structure": {"cell": {"a": 3.515, "c": 8.04}, "sites": [["Hf", "2d", "1/3", "2/3", 0.3358], ["C", "1a", 0, 0, 0], ["N", "2c", 0, 0, 0.1524], ["N", "2d", "1/3", "2/3", 0.6057]], "relaxed_in": "r²SCAN", "starting_structure": "a calculated one, made by putting other elements into a structure from the Materials Project or the Crystallography Open Database and relaxing it with the learned potential PET-OMat"}, "ground_state": {"method": "r²SCAN", "program": "our DFT code", "energy_above_hull_meV_per_atom": 0, "magnetic_order": "none"}, "notes_on_the_results": {"notes": ["Aligned by the mean electrostatic potential, HSE06's valence-band top lies 0.42 eV below r²SCAN's, and its conduction-band bottom 0.32 eV above r²SCAN's, whose gap is 2.81 eV with the supercell's settings. These values leave out spin–orbit coupling, which hardly changes the ground state's gap. Unless it is said below, a deep level stays put while those edges move, so its depth changes by that edge's shift.", "The formation energies and levels are from single points in our DFT code with r²SCAN, at the same k-point, on the structures that VASP relaxed: the perfect cell's and the defect's at charges of +3, +2, +1, 0, −1, −2 and −3, and also as the trapped hole distorts it. The elements' energies are our DFT code's too, as the chemical potentials are. The structures, the spins, the orbitals that decide which states count and the relaxation that follows a capture are VASP's. So are r²SCAN's own gap and band edges above.", "The level (+1/−1) takes more than one electron at once, but there the charge 0 lies 0.05 eV higher, so near that a negative U isn't shown.", "At a charge of −3, it has 1 C at 1.32 Å and 1 Hf at 2.05 Å. At a charge of −2, with one unpaired electron and 85% of the atoms' spin on two N, it has 1 C at 1.31 Å. At a charge of −1, it has 1 C at 1.30 Å. At a charge of +1, it has 2 N at 1.48 Å. At a charge of +2, with one unpaired electron and 60% of the atoms' spin on three N, it has 2 N at 1.41 Å.", "By these energies the crystal can't form from N₂ at 1000 K and 1 bar (−1.03 eV for N), so the growth that needs the least of that gas is taken, whether or not it is the best. From its element at 0 K, whatever else that would form, it costs 0.23 eV less.", "At a charge of −2 the defect can capture a hole from the valence-band top, which frees 2.08 eV. The energy that the atoms then give to phonons is uncertain, since before they move the captured carrier may lie partly in a band, so it isn't given, and nor is what follows from it. Any error in HSE06's gap passes into these energies.", "The search stops at a charge of +3, though the defect has more electrons to lose. So a level may be missing, and the formation energy too high where the Fermi level is low.", "With the Fermi level less than 0.39 eV below the conduction-band bottom its energy is below zero, so it would form until it had pushed the Fermi level back.", "The charge +2 is stable by only 0.02 eV, which is within this method's error, so it may not be stable at all. Its structure at a charge of +3 isn't described here, and may differ by bonds that are broken or made. Each charge's spin was chosen at a k-point that splits degenerate levels, and in PBEsol unless another came close there, so a higher one may be the true one. Only its likeliest places were calculated, so a lower one may have been missed. Only the nearest neighbours are listed, so longer bonds may be left out. HSE06 often makes so wide a gap too narrow, by a few tenths of an eV or, in the widest, by over 2 eV, so levels may lie further from one edge or both than is given, and one just inside the true gap may be missed. The edges' error also passes into the formation energies of charged states, and of those with a shallow or localised carrier."]}, "run_times": {"this_property": ["Our DFT code, r²SCAN single point, 10 runs: from 6 s (7 atoms, 144 k-points) to 57 s (64 atoms, 1 k-point, spin-polarised) on 4 vCPUs, summing to 5.8 min.", "Our DFT code, HSE06 single point with band energies (7 atoms, 144 k-points, bands at 1 k-point): 23 s on 16 vCPUs (AMD EPYC).", "Our DFT code, r²SCAN single point with band energies, 2 runs (7 atoms, 243 k-points): 6 s (bands at 4 k-points) and 10 s (bands at 19 k-points) on 4 vCPUs.", "Our DFT code, r²SCAN DFPT Γ-point phonons, permittivity and Born charges with their ground state (7 atoms, 144 k-points, further k-points of its own for the field's response): 16 s on 16 vCPUs (AMD EPYC).", "pydefect, finite-size charge corrections, 37 runs: 2 to 5 s each on 4 vCPUs, summing to 96 s.", "Its runs, timed or not, include those on the perfect crystal, and any on an element, but not those behind its hull of competing phases."]}}